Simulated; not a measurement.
{"formula": "Mn16GeC4", "space_group": "C2/m", "property": "relaxed structure and formation energy", "method": {"name": "r²SCAN", "program": "dft", "known_error": "On magnetic metals in our tests, it missed measured formation enthalpies by 0.08 eV per atom and volumes by 2% on average. Its competing phases and elements may have used any of our builds. Put on one zero, their energies agreed within 0.13 meV per atom in nine of ten, but about one magnetic run in fifty ended in another state."}, "notes": ["A learned potential took the relaxation's first steps, and DFT finished it. No distortion of lower symmetry was looked for, except any that an order of spins or orbitals brings, so the crystal may be unstable against one.", "The hull is built from a list of measured and predicted phases of these elements, in the same method. Most of those were relaxed by a learned potential and then loosely by DFT, which in a few left the potential's cell as it was.", "In our tests the cohesive energies of 22 transition metals missed by 0.4 eV per atom on average, and a compound carries its elements' errors in proportion.", "The states at the Fermi level are averaged over about 0.1 eV.", "A label such as Mn1 counts that element's sites, in the structure's order.", "Our list of phases has no other structure of this formula, so none was compared.", "r²SCAN can give a metal moments that are too large, or that the real one lacks, and can choose the wrong order.", "r²SCAN's large moments on Mn made several metals' volumes over 5% too large in our tests."], "values": {"formation_energy_eV_per_atom": -0.037, "energy_above_hull_meV_per_atom": 55, "cohesive_energy_eV_per_atom": 4.13, "band_gap_eV": 0.0, "states_at_fermi_level_per_eV_per_atom": 0.4, "unenhanced_sommerfeld_coefficient_mJ_per_K2_per_mol_of_atoms": 0.94, "density_g_per_cm3": 6.83, "volume_Å3_per_atom": 11.57, "magnetic_order": "antiferromagnetic", "kind_of_order_is_decided_in_this_method": true, "net_moment_μB_per_formula_unit": 0.0, "dimensions_of_bonding": 3, "is_polar": false, "nearest_neighbours_Å": {"Mn–C": 1.94, "Mn–Mn": 2.41, "Mn–Ge": 2.53}, "neighbours": {"Mn1": "2 C at 1.94 Å (143° apart) and 11 Mn at 2.45 to 3.00 Å", "Mn2": "2 C at 2.16 Å (140° apart), 13 Mn at 2.70 to 3.02 Å and 1 Ge at 2.73 Å", "Mn3": "2 C at 2.04 Å (163° apart), 10 Mn at 2.50 to 2.94 Å and 1 Ge at 2.64 Å", "Mn4": "13 Mn at 2.66 to 2.95 Å and 2 C at 3.00 Å [2 more C at 3.33 Å]", "Mn5": "2 C at 2.00 and 2.11 Å (100° apart), 11 Mn at 2.64 to 3.02 Å and 1 Ge at 2.65 Å", "Mn6": "2 C at 2.13 and 2.26 Å, 10 Mn at 2.41 to 2.95 Å and 1 Ge at 2.53 Å", "Ge": "12 Mn at 2.53 to 2.73 Å [icosahedron]", "C": "8 Mn (7 at 1.94 to 2.26 and 1 at 3.00 Å)"}, "lowest_mixture_of_other_formulas": [{"formula": "Mn4C", "space_group": "Pm-3m", "share_of_atoms": 0.782, "formation_energy_eV_per_atom": -0.076, "structure_is_from": "our own calculations"}, {"formula": "Mn3GeC", "space_group": "Cmcm", "share_of_atoms": 0.17, "formation_energy_eV_per_atom": -0.142, "structure_is_by_analogy": true}, {"formula": "Mn5Ge2", "space_group": "Ibam", "share_of_atoms": 0.048, "formation_energy_eV_per_atom": -0.169, "structure_is_from": "the Materials Project"}], "energy_above_that_mixture_meV_per_atom": 55}, "structure": {"cell": {"a": 10.726, "b": 8.104, "c": 6.507, "beta": 120.81}, "sites": [["Mn", "4g", 0, 0.3265, 0], ["Mn", "4i", 0.1272, 0, 0.2281], ["Mn", "4i", 0.2864, 0, 0.7208], ["Mn", "4i", 0.4066, 0, 0.2415], ["Mn", "8j", 0.1184, 0.277, 0.4643], ["Mn", "8j", 0.1461, 0.1631, 0.8831], ["Ge", "2c", 0, 0, 0.5], ["C", "8j", 0.1956, 0.2505, 0.2253]], "relaxed_in": "r²SCAN", "before_relaxation": {"source": "a guess, made by putting other elements into another crystal's structure, and relaxing or resizing it with learned potentials", "space_group": "C2/m", "cell": {"a": 10.516, "b": 7.863, "c": 6.497, "beta": 119.53}, "sites": [["Mn", "4g", 0, 0.3211, 0], ["Mn", "4i", 0.1242, 0, 0.2276], ["Mn", "4i", 0.2825, 0, 0.7279], ["Mn", "4i", 0.3852, 0, 0.226], ["Mn", "8j", 0.1165, 0.2802, 0.4547], ["Mn", "8j", 0.1399, 0.16, 0.8742], ["Ge", "2c", 0, 0, 0.5], ["C", "8j", 0.2132, 0.2366, 0.2061]]}}, "notes_on_the_results": {"notes": ["The formation energy is relative to antiferromagnetic δ-Mn (lower in r²SCAN than its usual form), diamond Ge and graphite.", "The Mn₃GeC in the mixture lies 27 meV per atom below a measured form, which is in space group I4/mcm (COD 1534293)."]}, "run_times": {"relaxation_and_ground_state": ["The learned potential PET-OMat, first guess at the structure, which DFT may not use (21 atoms): 9 s on 4 vCPUs (AMD EPYC).", "r²SCAN single point (21 atoms, 45 k-points, spin-polarised): 2.1 min on 4 vCPUs (Intel Xeon).", "r²SCAN single point, 78 runs (spin-polarised): from 8 s to 2.6 min (both of those: 21 atoms, 144 k-points, light settings) on 16 vCPUs, summing to 55 min.", "r²SCAN relaxation, 8 runs (spin-polarised): from 18 s (21 atoms, 144 k-points, 4 steps) to 5.3 min (21 atoms, 144 k-points, 9 steps) on 16 vCPUs, summing to 16 min.", "r²SCAN single point (21 atoms, 144 k-points, spin-polarised, light settings): 14 min on 16 vCPUs (Intel Xeon).", "r²SCAN single point with band energies (42 atoms, 200 k-points, bands at 172 k-points, spin-polarised): 4.9 min on 16 vCPUs (Intel Xeon).", "Together these used 24 vCPU-hours."]}}